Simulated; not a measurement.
{"series": "Single impacts of Ar on bare W(110), after adding 14.2 F per nm², along the normal, aimed at a point 0.1 Å from the highest W atom", "what_changes": "the impact's energy", "about": "These values are gathered from the members' own records, and the series may have further members that aren't given here. A pair of members is compared in the methods that have both. The methods disagree on it if two put it in opposite orders, each by more than any stated margin, and it's otherwise too close to tell if one is within that margin. Signs are counted likewise. A percentage is null where the mean size is within the margin. Agreement between methods doesn't show that they're right.", "quantities": [{"quantity": "the share of its energy that the projectile takes away, in %", "methods_and_checks": ["Each value is from one trajectory of a neutral atom into a slab at rest, by Born–Oppenheimer dynamics in VASP in the functional that is named. It hasn't been checked against measurements. The periodic cells are small, which can change what leaves and the damage. Such cells were tested against much larger ones with Ar, on a learned potential. Where either cell lost an atom off its top, both lost as many in about 70%. The counts of broken bonds differed by 28% of their mean. Bonds are judged by distance."], "members": [{"member": "15 eV", "note": "In r²SCAN: The Ar is reflected, and keeps 0.78 eV (5.2% of its energy). Knocked clear, but too slow to get away: F. Once relaxed, atoms of the slab that have moved by over 1 Å: 2 F (the deepest began 1.3 Å above the host's top). The furthest move is 1.60 Å. Bonds between its remaining atoms that are broken: 2 W–F. New ones: none. Its own record lists a doubt.", "r²SCAN": 5.2}, {"member": "25 eV", "note": "In r²SCAN: The Ar is reflected, and keeps 2.42 eV (9.7% of its energy). Knocked off the top: F and F. Once relaxed, atoms of the slab that have moved by over 1 Å: none. The furthest move is 0.53 Å. Bonds between its remaining atoms that are broken: 1 W–F. New ones: none.", "r²SCAN": 9.7}]}, {"quantity": "the projectile's greatest depth beneath the host's highest atom, in Å", "methods_and_checks": ["Each value is from one trajectory of a neutral atom into a slab at rest, by Born–Oppenheimer dynamics in VASP in the functional that is named. It hasn't been checked against measurements."], "members": [{"member": "15 eV", "note": "Its own record lists a doubt.", "r²SCAN": -2.04}, {"member": "25 eV", "r²SCAN": -1.75}]}, {"quantity": "the greatest kinetic energy of any of the slab's atoms, in eV", "methods_and_checks": ["Each value is from one trajectory of a neutral atom into a slab at rest, by Born–Oppenheimer dynamics in VASP in the functional that is named. It hasn't been checked against measurements."], "members": [{"member": "15 eV", "note": "Its own record lists a doubt.", "r²SCAN": 3.63}, {"member": "25 eV", "r²SCAN": 5.07}]}, {"quantity": "the potential energy at the step with the greatest force on the projectile, in eV", "methods_and_checks": ["Single points in VASP on structures from one r²SCAN trajectory for each member, counted from the slab at rest and the projectile far away. All the methods share those structures, and what an impact leaves is partly chance, so their agreement doesn't make a jump between members a trend. No such energy has been checked against a measurement."], "members": [{"member": "15 eV", "note": "Its own record lists a doubt.", "r²SCAN": 6.3, "r²SCAN+rVV10": 6.11, "PBEsol": 5.84, "RPBE": 6.97}, {"member": "25 eV", "r²SCAN": 14.26, "r²SCAN+rVV10": 14.02, "PBEsol": 13.39, "RPBE": 15.3}], "agreement": {"margin": 0.2, "all methods": {"on_each_member's_sign": {"agree": 2, "disagree": 0}, "on_each_pair's_order": {"agree": 1, "disagree": 0}}, "r²SCAN+rVV10 against r²SCAN": {"on_each_member's_sign": {"agree": 2, "disagree": 0}, "on_each_pair's_order": {"agree": 1, "disagree": 0}, "mean_difference": -0.215, "mean_absolute_difference_as_percent_of_the_mean_size": 2.1, "mean_absolute_difference_in_changes_between_members_as_percent_of_their_mean_size": 0.6}, "PBEsol against r²SCAN": {"on_each_member's_sign": {"agree": 2, "disagree": 0}, "on_each_pair's_order": {"agree": 1, "disagree": 0}, "mean_difference": -0.665, "mean_absolute_difference_as_percent_of_the_mean_size": 6.5, "mean_absolute_difference_in_changes_between_members_as_percent_of_their_mean_size": 5.2}, "RPBE against r²SCAN": {"on_each_member's_sign": {"agree": 2, "disagree": 0}, "on_each_pair's_order": {"agree": 1, "disagree": 0}, "mean_difference": 0.855, "mean_absolute_difference_as_percent_of_the_mean_size": 8.3, "mean_absolute_difference_in_changes_between_members_as_percent_of_their_mean_size": 4.6}}}]}